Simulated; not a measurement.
{"property": "hyperfine couplings of a paramagnetic defect, as ESR and ENDOR would see them", "host": "SiGe, ordered as zinc blende (the real alloy is random)", "formula": "SiGe", "defect": "Hg on a site of Si", "symbol": "Hg_Si", "charge": -1, "spin_S": "1/2", "method": "Every coupling is calculated by DFT, and not measured, in the plane-wave PAW program VASP 6.6.1 (a patched build), with the tensors as in Szász, Hornos, Marsman and Gali (Phys. Rev. B 88, 075202). Each is under its method's name: the screened hybrid HSE06; DD-PBE0, an unscreened hybrid with a share of 1/ε∞ = 0.081 of exact exchange (with ε∞ from HSE06 in our DFT code); the meta-GGA r²SCAN; or the GGA PBEsol. With less exact exchange a trapped carrier tends to spread further. The cell has 216 sites, on r²SCAN's lattice from our DFT code, with the Γ point alone, a cutoff of 400 eV and the PAW files Ge_GW, Hg and Si_GW. The starting structure and the spin came from an earlier search over sites, shapes and spins, in r²SCAN and HSE06 in our DFT code. That state was first relaxed more tightly in HSE06 in that program. HSE06 relaxed it at that spin, aiming at forces under 0.05 eV/Å. Each method was then made self-consistent at that one structure and spin, from HSE06's orbitals. To show the one k-point's error, which is probably smaller in the hybrids, PBEsol was also run on a 2×2×2 Monkhorst–Pack mesh. It leaves out the frozen core's polarisation at Ge, Hg and Si. No quadrupole coupling is given for Ge, as the field gradient there depends too much on the PAW file or on spin–orbit coupling. The calculation is scalar-relativistic, with no spin–orbit coupling, and so has no g shift and no orbital term. It has no vibrations either. Nuclear spins, moments and abundances are from EasySpin's table, after Stone (IAEA INDC(NDS)-0658 and 0650).", "lab_check": "For nuclei other than transition-metal guests' own, the method passed its check against 73 measured couplings of 45 centres: HSE06's median error in a coupling's size was 7%, with 65 within 30%. DD-PBE0's was 7%, r²SCAN's 10% and PBEsol's 19%. HSE06's median error in 16 measured quadrupole couplings' sizes was 8%, and 58 of 71 centres had the point group of their source's model. Signs weren't checked, and many of the measured values were read from abstracts or from others' tables. Another 8 measured centres have no finished calculation.", "known_error": "In tests in HSE06 on a few centres, the largest coupling of the atom with the most spin changed by up to 7% in a cell twice as large (5 centres, in SiC, AlN, Si₃N₄ and HfO₂), by up to 3% with a higher cutoff and finer grids (9 centres), and by under 1% when relaxed further (10). In the first two of those tests, weaker couplings changed by up to 11% and 6%. All of those were at the Γ point. For five more centres in smaller cells of InGaZnO₄, In₂O₃ and ZnO, three of them at a mean-value point, the higher cutoff and finer grids changed none by over 4%. In narrower gaps the spin reaches further, and the errors are larger: for Se⁺ in Si, in PBEsol, 512 sites on a mesh changed the nearest Si's coupling by about 20%, and a weaker one by over a factor of two. Each PAW file was tested on a few small radicals or free ions, against all-electron X2C in PySCF in the same functional, with the coupling's operator by our own code. Each isotope below has VASP's error in a for the worst test with s-like spin, and for the worst with pure p or d spin, whose a comes from polarisation alone, where there was such a test. Those errors are percentages of the all-electron HSE06 value, and a positive one lies on the side away from zero. With p or d spin, much of r²SCAN's and PBEsol's difference from HSE06 in a is this error in the core's treatment, so b and the atoms' spins compare the functionals more fairly. The field gradients weren't tested in that way. Quadrupole couplings of B, Zn, Ga, Ge and In may be somewhat off. Searching 47 defects again, with three times the random moves, found a state that was over 0.1 eV lower at 5 of their 154 stable charges (3%), all in oxides.", "definitions": "Couplings are for H = S·A·I, with the state's whole spin S, and include the sign of the isotope's magnetic moment. The isotropic part a is the contact term. The axial part b is half of the dipolar principal value of largest size, so an axial tensor has a + 2b along its axis and a − b across it. At g = 2, 28.0 MHz splits a line by 1 mT. Vzz is the electric field gradient's principal value of largest size, and η is |Vxx − Vyy|/|Vzz|. In the methods other than HSE06, b and Vzz are from the principal values whose axes lie nearest to HSE06's. An atom's spin is the net spin, in electrons, of all the space that is nearer to it than to any other atom, so a vacancy's is shared among its neighbours. The parts by angular momentum are those within its PAW sphere, which misses much of a diffuse orbital and can take in some of a neighbour's. Places are in Å from the defect's middle. They and the axes are in the Cartesian frame of the primitive cell below. A small v is a vacancy.", "notes": ["In PBEsol on the mesh a level is partly filled, or a filled one lies above an empty one, so there the state isn't a gapped ground state at this spin.", "In PBEsol the largest coupling of the atom with the most spin differs between the one k-point and the mesh by 24% of the larger, so the other methods' values may be rough too.", "The a of Hg is rough here, as it leaves out the core's polarisation. VASP's term for that is 28% of it in PBEsol."], "structure_in_HSE06": {"in_words": "One Hg lies on a 4-fold site of Si, with 4 Ge at 2.51 to 2.64 Å.", "atoms_as_element_x_y_z_spin": ["Hg 0.00 0.00 0.00 0.12", "Ge 1.39 1.39 -1.56 0.03", "Ge 1.39 -1.56 1.39 0.03", "Ge -1.56 1.39 1.39 0.03", "Ge -1.52 -1.52 -1.52 0.30"]}, "spin_on_all_atoms_by_element": {"HSE06": {"Ge": 0.61, "Hg": 0.12, "Si": 0.27}, "DD-PBE0": {"Ge": 0.59, "Hg": 0.11, "Si": 0.31}, "r²SCAN": {"Ge": 0.61, "Hg": 0.11, "Si": 0.28}, "PBEsol": {"Ge": 0.57, "Hg": 0.09, "Si": 0.34}, "PBEsol on the mesh": {"Ge": 0.56, "Hg": 0.1, "Si": 0.34}}, "isotopes": {"¹⁹⁹Hg": {"I": "1/2", "γ/2π_MHz/T": 7.712, "natural_abundance_percent": 16.87, "tests_on_radicals": {"with s-like spin": {"all_electron_a_in_HSE06_MHz": 6331, "VASP's_error_percent": {"HSE06": 7, "r²SCAN": 8, "PBEsol": 13}}, "VASP's_error_in_b_in_HSE06_percent": 9}}, "⁷³Ge": {"I": "9/2", "γ/2π_MHz/T": -1.49, "Q_barn": -0.19, "natural_abundance_percent": 7.73, "tests_on_radicals": {"with s-like spin": {"all_electron_a_in_HSE06_MHz": -209, "VASP's_error_percent": {"HSE06": 1, "r²SCAN": -2, "PBEsol": 1}}, "with pure p spin": {"all_electron_a_in_HSE06_MHz": -60.2, "VASP's_error_percent": {"HSE06": -3, "r²SCAN": -14, "PBEsol": 0}}, "VASP's_error_in_b_in_HSE06_percent": 1}}, "²⁹Si": {"I": "1/2", "γ/2π_MHz/T": -8.465, "natural_abundance_percent": 4.6832, "tests_on_radicals": {"with s-like spin": {"all_electron_a_in_HSE06_MHz": -416, "VASP's_error_percent": {"HSE06": 1, "r²SCAN": -5, "PBEsol": 2}}, "with pure p spin": {"all_electron_a_in_HSE06_MHz": -145, "VASP's_error_percent": {"HSE06": 3, "r²SCAN": -15, "PBEsol": 8}}, "VASP's_error_in_b_in_HSE06_percent": -1}}}, "about_the_shells": "No symmetry was imposed on the runs. The approximate point group has those of the crystal's operations that keep the nearby atoms within 0.07 Å (0.2 Å in a flexible network, if its bonds match), and the main spins and their couplings within 15%, in HSE06 or on a mesh if one was run. Spins and tensors are averaged over it, since the supercell and its k-point often have less symmetry than the defect. Where they split like nuclei by more than that, the group found is too low. A shell is the nuclei of one element that lie about as far from the defect's middle and whose principal values match within about 5% of the largest, by symmetry or by chance. Its values are their mean, and its place, neighbours and axis are those of one of them. Only the defect's own atoms, those with the most spin and the most strongly coupled are given, and none that lies nearly as close to the defect's image in the next cell. The values are for one frozen structure, whose spin can be gathered on fewer atoms than ESR finds. A real centre that hops or tunnels between like distortions shows their average, and one on another of the host's sites may differ.", "approximate_point_group": "C3v", "shells": [{"nucleus": "¹⁹⁹Hg", "count": 1, "role": "the defect's own", "place_Å": "0.00 0.00 0.00", "from_the_nearest_atom_with_the_most_spin_Å": 2.64, "neighbours": "4 Ge at 2.51 to 2.64 Å", "spin_on_each_atom": {"HSE06": 0.122, "DD-PBE0": 0.107, "r²SCAN": 0.109, "PBEsol": 0.092, "PBEsol on the mesh": 0.1}, "spin_in_its_sphere_in_HSE06": {"s": -0.004, "p": 0.06, "d": 0.018}, "isotropic_a_MHz": {"HSE06": -370, "DD-PBE0": -199, "r²SCAN": -366, "PBEsol": -61.7, "PBEsol on the mesh": -100}, "axial_b_MHz": {"HSE06": 139, "DD-PBE0": 119, "r²SCAN": 126, "PBEsol": 99.1, "PBEsol on the mesh": 64.3}, "principal_values_in_HSE06_MHz": [-509, -509, -91.8], "axis_of_b_in_HSE06": "0.58 0.58 0.58"}, {"nucleus": "⁷³Ge", "count": 1, "role": "the one with the most spin in HSE06", "place_Å": "-1.52 -1.52 -1.52", "neighbours": "3 Si at 2.38 Å and 1 Hg at 2.64 Å", "spin_on_each_atom": {"HSE06": 0.304, "DD-PBE0": 0.252, "r²SCAN": 0.274, "PBEsol": 0.203, "PBEsol on the mesh": 0.161}, "spin_in_its_sphere_in_HSE06": {"s": 0.017, "p": 0.164, "d": 0.001}, "isotropic_a_MHz": {"HSE06": -46.1, "DD-PBE0": -35.5, "r²SCAN": -39.4, "PBEsol": -29.2, "PBEsol on the mesh": -21.8}, "axial_b_MHz": {"HSE06": -17.1, "DD-PBE0": -14.2, "r²SCAN": -15.6, "PBEsol": -11.5, "PBEsol on the mesh": -8.8}, "principal_values_in_HSE06_MHz": [-80.4, -29.0, -29.0], "axis_of_b_in_HSE06": "0.58 0.58 0.58"}, {"nucleus": "²⁹Si", "count": 3, "place_Å": "2.72 2.72 -0.09", "from_the_nearest_atom_with_the_most_spin_Å": 6.17, "neighbours": "4 Ge at 2.39 to 2.41 Å", "spin_on_each_atom": {"HSE06": 0.027, "DD-PBE0": 0.027, "r²SCAN": 0.027, "PBEsol": 0.025, "PBEsol on the mesh": 0.021}, "spin_in_its_sphere_in_HSE06": {"s": 0.002, "p": 0.01, "d": 0.001}, "isotropic_a_MHz": {"HSE06": -12.9, "DD-PBE0": -11.1, "r²SCAN": -15.3, "PBEsol": -10.3, "PBEsol on the mesh": -9.74}, "axial_b_MHz": {"HSE06": -3.62, "DD-PBE0": -3.57, "r²SCAN": -3.6, "PBEsol": -3.32, "PBEsol on the mesh": -2.35}, "principal_values_in_HSE06_MHz": [-20.1, -9.51, -9.04], "axis_of_b_in_HSE06": "0.59 0.59 0.55"}, {"nucleus": "⁷³Ge", "count": 3, "place_Å": "-4.22 -4.22 -1.42", "from_the_nearest_atom_with_the_most_spin_Å": 3.82, "neighbours": "4 Si at 2.40 to 2.41 Å", "spin_on_each_atom": {"HSE06": 0.032, "DD-PBE0": 0.031, "r²SCAN": 0.031, "PBEsol": 0.029, "PBEsol on the mesh": 0.023}, "spin_in_its_sphere_in_HSE06": {"s": 0.003, "p": 0.018, "d": 0.001}, "isotropic_a_MHz": {"HSE06": -8.44, "DD-PBE0": -7.41, "r²SCAN": -9.08, "PBEsol": -7.13, "PBEsol on the mesh": -5.35}, "axial_b_MHz": {"HSE06": -2.09, "DD-PBE0": -1.96, "r²SCAN": -2.06, "PBEsol": -1.78, "PBEsol on the mesh": -1.37}, "principal_values_in_HSE06_MHz": [-12.6, -6.48, -6.23], "axis_of_b_in_HSE06": "0.60 0.60 0.53"}, {"nucleus": "²⁹Si", "count": 3, "place_Å": "-5.60 -5.60 -0.04", "from_the_nearest_atom_with_the_most_spin_Å": 5.96, "neighbours": "4 Ge at 2.40 Å", "spin_on_each_atom": {"HSE06": 0.015, "DD-PBE0": 0.015, "r²SCAN": 0.016, "PBEsol": 0.015, "PBEsol on the mesh": 0.012}, "spin_in_its_sphere_in_HSE06": {"s": 0.001, "p": 0.006}, "isotropic_a_MHz": {"HSE06": -8.35, "DD-PBE0": -8.15, "r²SCAN": -10.4, "PBEsol": -8.81, "PBEsol on the mesh": -6.15}, "axial_b_MHz": {"HSE06": -2.07, "DD-PBE0": -2.04, "r²SCAN": -2.07, "PBEsol": -1.94, "PBEsol on the mesh": -1.43}, "principal_values_in_HSE06_MHz": [-12.5, -6.45, -6.11], "axis_of_b_in_HSE06": "0.66 0.66 -0.37"}, {"nucleus": "²⁹Si", "count": 3, "place_Å": "-2.83 -0.03 -2.83", "from_the_nearest_atom_with_the_most_spin_Å": 2.38, "neighbours": "4 Ge at 2.38 to 2.41 Å", "spin_on_each_atom": {"HSE06": 0.023, "DD-PBE0": 0.024, "r²SCAN": 0.02, "PBEsol": 0.023, "PBEsol on the mesh": 0.02}, "spin_in_its_sphere_in_HSE06": {"p": 0.004, "d": 0.003}, "isotropic_a_MHz": {"HSE06": 3.27, "DD-PBE0": 2.12, "r²SCAN": -0.1, "PBEsol": 0.93, "PBEsol on the mesh": -1.5}, "axial_b_MHz": {"HSE06": -2.21, "DD-PBE0": -2.16, "r²SCAN": -2.02, "PBEsol": -1.99, "PBEsol on the mesh": -1.61}, "principal_values_in_HSE06_MHz": [6.11, 4.83, -1.15], "axis_of_b_in_HSE06": "0.70 -0.18 0.70"}, {"nucleus": "²⁹Si", "count": 3, "place_Å": "5.51 5.51 -0.05", "from_the_nearest_atom_with_the_most_spin_Å": 10.05, "neighbours": "4 Ge at 2.39 to 2.40 Å", "spin_on_each_atom": {"HSE06": 0.008, "DD-PBE0": 0.009, "r²SCAN": 0.009, "PBEsol": 0.009, "PBEsol on the mesh": 0.008}, "spin_in_its_sphere_in_HSE06": {"p": 0.003}, "isotropic_a_MHz": {"HSE06": -2.29, "DD-PBE0": -2.26, "r²SCAN": -3.9, "PBEsol": -2.79, "PBEsol on the mesh": -2.61}, "axial_b_MHz": {"HSE06": -1.19, "DD-PBE0": -1.32, "r²SCAN": -1.33, "PBEsol": -1.41, "PBEsol on the mesh": -0.99}, "principal_values_in_HSE06_MHz": [-4.66, -1.13, -1.07], "axis_of_b_in_HSE06": "0.68 0.68 0.27"}, {"nucleus": "⁷³Ge", "count": 3, "place_Å": "4.13 4.13 -1.43", "from_the_nearest_atom_with_the_most_spin_Å": 7.99, "neighbours": "4 Si at 2.39 to 2.41 Å", "spin_on_each_atom": {"HSE06": 0.011, "DD-PBE0": 0.011, "r²SCAN": 0.011, "PBEsol": 0.011, "PBEsol on the mesh": 0.011}, "spin_in_its_sphere_in_HSE06": {"s": 0.001, "p": 0.007, "d": 0.001}, "isotropic_a_MHz": {"HSE06": -2.5, "DD-PBE0": -2.23, "r²SCAN": -2.91, "PBEsol": -2.42, "PBEsol on the mesh": -2.39}, "axial_b_MHz": {"HSE06": -0.73, "DD-PBE0": -0.73, "r²SCAN": -0.74, "PBEsol": -0.7, "PBEsol on the mesh": -0.66}, "principal_values_in_HSE06_MHz": [-3.97, -1.81, -1.72], "axis_of_b_in_HSE06": "0.67 0.67 -0.32"}], "agreement_between_methods": {"about": "Each is against HSE06. The overlap is 1 − Σ|s − s′|/Σ(|s| + |s′|) over all atoms, and is 1 where their spins are the same. The counts and the mean are over the shells above that have a principal value of 5 MHz or more in HSE06, and the mean is of the changes' sizes, in the principal value whose axis lies nearest to that of HSE06's largest.", "DD-PBE0": {"overlap_of_the_atoms'_spins": 0.92, "shells_with_the_same_sign_of_a": "6 of 6", "same_strongest_shell": true, "mean_change_in_the_largest_principal_value_percent": 17}, "r²SCAN": {"overlap_of_the_atoms'_spins": 0.94, "shells_with_the_same_sign_of_a": "5 of 6", "same_strongest_shell": true, "mean_change_in_the_largest_principal_value_percent": 18}, "PBEsol": {"overlap_of_the_atoms'_spins": 0.84, "shells_with_the_same_sign_of_a": "6 of 6", "same_strongest_shell": true, "mean_change_in_the_largest_principal_value_percent": 31}}, "host_crystal": {"space_group": "F-43m", "primitive_cell_Å": ["2.7734 -2.7734 0.0000", "-2.7734 0.0000 -2.7734", "2.7734 2.7734 0.0000"], "supercell_matrix": [[3, 6, 3], [3, 0, 3], [3, 0, -3]], "nearest_image_Å": 16.6}, "run_times": ["a rough start in PBEsol or PBEsol+U, an HSE06 relaxation, and the couplings in HSE06 and then in the three other methods, and in PBEsol on a mesh, in VASP (216 atoms): 5,720 s on 32 vCPUs (Intel Xeon)."]}